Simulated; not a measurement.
{"formula": "NbSb", "space_group": "P2_13", "property": "Bader charges", "method": {"name": "r²SCAN, with Bader's analysis of the density", "program": "our DFT code", "known_error": "In our tests on over 100 crystals, our DFT code's and VASP's mean charges of an element differed by 0.01 e in the median, and by about 0.3 e at most, in perchlorates, where our DFT code's match a calculation with all the electrons."}, "notes": ["A Bader charge is not an oxidation state: in a salt it's usually smaller, and in an alloy it also counts how the atoms share the space.", "Our own script averages the atoms' charges, and gives any maximum of the density on a bond between two like atoms of a non-metal or metalloid to those atoms.", "Electrons between the atoms, as in an electride, count as an atom's unless the density has a maximum there.", "The values leave out spin–orbit coupling."], "values": {"mean_charges_e": {"Nb": 0.78, "Sb": -0.78}, "mean_basin_volumes_Å3": {"Nb": 16.5, "Sb": 23.7}}, "structure": {"cell": {"a": 5.438}, "sites": [["Nb", "4a", 0.1113, 0.1113, 0.1113], ["Sb", "4a", 0.4056, 0.4056, 0.4056]], "relaxed_in": "r²SCAN", "starting_structure": "a calculated one from the Alexandria database"}, "ground_state": {"method": "r²SCAN", "program": "our DFT code", "energy_above_hull_meV_per_atom": 120, "magnetic_order": "none"}, "notes_on_the_results": {"notes": ["The remaining notes are on the crystal's structure and ground state.", "Another structure of this formula, one from Alexandria in space group Cmcm, lies 51 meV per atom below the crystal."]}, "run_times": {"this_property": ["Our DFT code, r²SCAN single point with Bader charges (8 atoms, 9×9×9 k-mesh): 16 s on 4 vCPUs (AMD EPYC)."]}}